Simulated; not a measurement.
{"formula": "HfZrSbAs", "space_group": "P6_3mc", "property": "relaxed structure and formation energy", "method": {"name": "r²SCAN", "program": "dft", "known_error": "On compounds other than oxides and halides in our tests, it missed measured formation enthalpies by 0.06 eV per atom and volumes by 1.6% on average. Its competing phases and elements may have used any of our builds. Put on one zero, their energies agreed within 0.13 meV per atom in nine of ten, but about one magnetic run in fifty ended in another state."}, "notes": ["A learned potential took the relaxation's first steps, and DFT finished it. No distortion of lower symmetry was looked for, except any that an order of spins or orbitals brings, so the crystal may be unstable against one.", "The values with spin–orbit coupling rest on a further run, with no atom moved. All the others leave it out.", "The hull is built from a list of measured and predicted phases of these elements, in the same method. Most of those were relaxed by a learned potential and then loosely by DFT, which in a few left the potential's cell as it was.", "In our tests the cohesive energies of 22 transition metals missed by 0.4 eV per atom on average, and a compound carries its elements' errors in proportion.", "The states at the Fermi level are averaged over about 0.1 eV.", "Our list of phases has no other structure of this formula, so none was compared."], "values": {"formation_energy_eV_per_atom": -1.033, "energy_above_hull_meV_per_atom": 0, "cohesive_energy_eV_per_atom": 5.4, "band_gap_eV": 0.0, "states_at_fermi_level_per_eV_per_atom": 0.26, "unenhanced_sommerfeld_coefficient_mJ_per_K2_per_mol_of_atoms": 0.6, "density_g_per_cm3": 8.79, "volume_Å3_per_atom": 22.03, "magnetic_order": "none", "formation_energy_with_spin_orbit_eV_per_atom": -1.034, "band_gap_with_spin_orbit_eV": 0.0, "states_at_fermi_level_with_spin_orbit_per_eV_per_atom": 0.25, "dimensions_of_bonding": 3, "is_polar": true, "nearest_neighbours_Å": {"Hf–As": 2.66, "Zr–As": 2.69, "Hf–Sb": 2.93}, "neighbours": {"Hf": "3 As at 2.66 Å, 3 Sb at 2.93 Å and 3 Zr at 3.64 Å", "Zr": "3 As at 2.69 Å, 3 Sb at 2.96 Å and 3 Hf at 3.64 Å", "Sb": "3 Hf at 2.93 Å and 3 Zr at 2.96 Å", "As": "3 Hf at 2.66 Å and 3 Zr at 2.69 Å [AsHf₃Zr₃ octahedron, angles 86 to 95°]"}, "shortest_distances_of_other_pairs_Å": {"Hf–Hf": 3.92, "Zr–Zr": 3.92, "Sb–Sb": 3.92}, "lowest_mixture_of_other_formulas": [{"formula": "Hf2SbAs", "space_group": "P6_3/mmc", "share_of_atoms": 0.5, "formation_energy_eV_per_atom": -0.921, "structure_is_by_analogy": true}, {"formula": "Zr2SbAs", "space_group": "P6_3/mmc", "share_of_atoms": 0.5, "formation_energy_eV_per_atom": -1.138, "structure_is_by_analogy": true}], "energy_above_that_mixture_meV_per_atom": -4}, "structure": {"cell": {"a": 3.919, "c": 13.254}, "sites": [["Hf", "2b", "1/3", "2/3", 0], ["Zr", "2b", "1/3", "2/3", 0.2849], ["Sb", "2b", "1/3", "2/3", 0.6409], ["As", "2a", 0, 0, 0.3948]], "relaxed_in": "r²SCAN", "before_relaxation": {"source": "a calculated one from the Open Quantum Materials Database", "space_group": "P6_3mc", "cell": {"a": 3.922, "c": 13.331}, "sites": [["Hf", "2b", "1/3", "2/3", 0], ["Zr", "2b", "1/3", "2/3", 0.2851], ["Sb", "2b", "1/3", "2/3", 0.6413], ["As", "2a", 0, 0, 0.395]]}}, "notes_on_the_results": {"notes": ["Through its 3 As, Hf shares edges with 3 Zr, and corners with 6 Hf (Hf–As–Hf 95°) and 3 Zr. Through its 3 As, Zr shares edges with 3 Hf, and corners with 3 Hf and 6 Zr (Zr–As–Zr 93°). That count leaves out Sb.", "The formation energy is relative to hcp Hf, ω-Zr (lower in r²SCAN than its usual form), rhombohedral Sb and black As (not its usual form).", "No lower state came from starting with parallel spins.", "Its electrons could fill whole bands, but these overlap the next by at least 0.76 eV."]}, "run_times": {"relaxation_and_ground_state": ["The learned potential PET-MAD, first guess at the structure, which DFT may not use (8 atoms): 19 s on 4 vCPUs (AMD EPYC).", "r²SCAN single point, 5 runs (8 atoms): from 10 s (243 k-points, light settings) to 25 s (676 k-points) on 4 vCPUs (AMD EPYC), summing to 90 s.", "r²SCAN relaxation (8 atoms, 300 k-points, 5 steps): 33 s on 4 vCPUs (AMD EPYC).", "r²SCAN single point with band energies (8 atoms, 300 k-points, bands at 123 k-points): 35 s on 4 vCPUs (AMD EPYC).", "r²SCAN single point with density of states (8 atoms, 192 k-points, 1,536-point k-mesh for the density of states): 30 s on 4 vCPUs (AMD EPYC).", "r²SCAN+SOC single point with density of states (8 atoms, 192 k-points, 1,536-point k-mesh for the density of states): 44 s on 16 vCPUs (AMD EPYC).", "Together these used 26 vCPU-minutes."]}}